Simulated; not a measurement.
{"what": "The passage of one Mo atom through graphene with a six-atom hole (one ring) whose 6 rim atoms are replaced by N.", "series": ["Metals through graphene with a six-atom hole (one ring) whose 6 rim atoms are replaced by N (the metal changes)", "Mo through openings in graphene (the opening changes)"], "method": "Plane-wave PAW DFT in our DFT code, with a smooth cutoff about 510 eV, Gaussian smearing of 0.05 eV, a dipole correction and a search for lower electronic states at each minimum and top. Structures, and every value that names no other method, are from r²SCAN+rVV10 on a shifted 2×2 k-mesh, at its own lattice constant. The values of HSE06+rVV10, rev-vdW-DF2, RPBE are single points at those structures, and not their own minima or saddles. HSE06's rVV10 has our DFT code's own fitted damping. RPBE has no dispersion. Each value under energies includes the change that r²SCAN+rVV10 gave on a shifted 4×4 k-mesh. The periodic cell is neutral, with one guest, and the sheet free-standing, with no substrate, metal film or field. Energies are static, with no zero-point or thermal terms, and with collinear spin and no spin–orbit coupling.", "search": "The learned potential PET-MAD-S 1.6 proposed the structures: it dropped the atom on up to ten spots of each face (or of one, where they're alike) and put it at 16 random places in the sheet, all within 3.4 Å of the defect's middle. The minima and tops given here were then relaxed in r²SCAN+rVV10, with every atom free and the cell fixed, the tops by a climbing elastic band. The atom was also dropped into the widest channel in r²SCAN+rVV10 itself. The path is the lowest over all those hops, which may be joined through copies by symmetry. Hops that looked far lower than the highest weren't climbed. No path was tried on which the atom stays behind in place of one of the sheet's, so a lower route may exist.", "lab_check": "The barriers are unchecked, as we found no measured one for a metal's passage through a known opening. Against related measurements, mostly on supported sheets or bulk crystals, r²SCAN+rVV10 missed two of our marks. Taking a top under the free atom's energy plus 0.3 eV as passable, it gave 4 of 5 reported outcomes (3 of them inferred with DFT's help), but not the only one that was blocked, Au at bilayer silica. For K on graphene it gave a binding 46% (0.46 eV) stronger, and a height just over 7% lower, than those on graphite, against marks of 25% and 7%. It met our marks on 6 bond lengths in graphene's holes (1.2% off on average; 4 are EXAFS fits of N-doped carbon powders) and on adatoms' sites and magnetism (5 of 6 right, but not Co's site).", "known_errors": "The search can miss a lower path or minimum. A second one, with other random starts and twice the effort, moved 5 of 58 random cases' barriers by over 0.1 eV: one down by 0.4 eV (53%), and four up by 8 to 14%. Another learned potential led DFT to a barrier over 0.1 eV lower in 2 of 27 (by 4 to 5%), and to such a deeper minimum in 1 of 28 (by 7% of its binding). Cells about twice as large moved 10 barriers by 0.05 eV on average (1.5% of their mean, but 45% of the smallest), and their binding energies by up to 7%, though the cases that depend most on the k-mesh weren't among them. In 4 cases VASP, on the same structures, differed by up to 0.02 eV in the barrier (at most 8%) and up to 0.13 eV in the binding energy (29% of that one).", "definitions": "A minimum counts if the guest has pulled none of the sheet's atoms from its place and lies within 4.2 Å of the defect's axis, or else only where no other was found. A landing is the lowest such one that an atom dropped from that side relaxed into, which can lie within the sheet, or at which the proposed paths stopped at over 0.5 Å from the middle on that side, if the way from there has the same top. A barrier is the path's top over that landing, so it leaves out the energy to get away again afterwards. The binding energy is the free atom's and the empty sheet's, less that of the deepest minimum that counts, which needn't lie on the path. A height is over the sheet's middle plane, as that lies about the atom. The solid metal is bcc Mo.", "empty_sheet": {"cell": "C60N6", "unstrained_lattice_constant_A": 2.455, "faces_are_alike": true, "widest_straight_channel_radius_to_the_nuclei_A": 2.84, "buckling_A": 0.01, "cell_moment_muB": {"r²SCAN+rVV10": 0.0, "HSE06+rVV10": 0.0, "rev-vdW-DF2": 0.0, "RPBE": 0.0}, "work_function_of_the_upper_face_eV": 4.77, "about": "This is the lowest form that was found from starts near the plain cut. One whose atoms have hopped to other sites could be lower.", "largest_move_as_the_opening_relaxed_A": 0.07}, "free_atom_moment_muB": {"r²SCAN+rVV10": 6.0, "HSE06+rVV10": 6.0, "rev-vdW-DF2": 6.0, "RPBE": 6.0}, "outcome": "From above the atom relaxes as far as it does from below, so no barrier was found on the way in. What holds it back is the depth of its minimum. In r²SCAN+rVV10 the opening holds the atom 4.8 eV more tightly than the perfect sheet does, so getting away costs more than passing.", "energies": {"barrier_from_above_eV": {"r²SCAN+rVV10": 0.0}, "binding_energy_eV": {"r²SCAN+rVV10": 5.09, "HSE06+rVV10": 4.95, "rev-vdW-DF2": 5.35, "RPBE": 4.47}, "deepest_minimum_over_the_solid_metal_eV": {"r²SCAN+rVV10": 0.9}, "deepest_minimum_over_an_adatom_on_the_perfect_sheet_eV": {"r²SCAN+rVV10": -4.8, "HSE06+rVV10": -4.68, "rev-vdW-DF2": -5.0, "RPBE": -4.64}}, "agreement": {"binding_energy": "The 4 functionals span 0.88 eV (17% of r²SCAN+rVV10's value), and agree on the sign."}, "landing_from_above": {"height_A": -0.0, "nearest_neighbours_A": {"N": [2.12, 2.14]}, "guest_hirshfeld_moment_muB": 3.52, "guest_bader_charge_e": 1.35, "largest_move_of_a_sheet_atom_A": 0.06, "cell_moment_muB": {"r²SCAN+rVV10": 2.16, "HSE06+rVV10": 2.0, "rev-vdW-DF2": 2.24, "RPBE": 2.34}, "about_the_moments": "On the finer k-mesh r²SCAN+rVV10 gives the cell 2.61 μB, so these moments, and the splitting of any levels, come partly from the coarser one.", "work_function_of_the_upper_face_eV": 4.01}, "structures": {"about": "Cartesian positions in Å, from r²SCAN+rVV10, of the guest and of 24 of the sheet's atoms about its way.", "cell": [[14.728, 0.0, 0.0], [-7.364, 12.755, 0.0], [0.0, 0.0, 14.0]], "empty": ["C -1.16 3.50 0.00", "N 0.00 2.84 0.00", "C -1.22 4.94 0.00", "C 2.45 -2.76 0.00", "N 2.46 -1.42 0.00", "N 2.46 1.42 -0.01", "C 3.62 0.74 -0.01", "C 1.16 3.50 -0.01", "C 2.45 2.76 -0.01", "C 3.62 -0.74 -0.01", "C -3.67 -3.53 0.00", "C -4.89 -1.41 0.00", "C -4.89 1.41 0.00", "C -3.62 0.74 0.01", "C -1.22 -4.94 0.01", "C -2.45 -2.76 0.01", "C -1.16 -3.50 0.01", "C -3.62 -0.74 0.01", "N -2.46 -1.42 0.01", "N -2.46 1.42 0.00", "C -3.66 3.53 0.00", "C -2.45 2.76 0.00", "N 0.00 -2.84 0.00", "C 1.16 -3.50 0.00"], "landing_from_above": ["Mo -0.80 0.02 0.00", "C -1.18 3.48 0.00", "N -0.01 2.78 0.00", "C -1.22 4.92 0.00", "C 2.45 -2.76 0.00", "N 2.45 -1.41 0.00", "N 2.45 1.41 0.00", "C 3.62 0.74 0.00", "C 1.17 3.47 0.00", "C 2.45 2.76 0.00", "C 3.62 -0.74 0.00", "C -3.65 -3.51 0.00", "C -4.90 -1.41 0.00", "C -4.90 1.41 0.00", "C -3.66 0.71 0.00", "C -1.22 -4.92 0.00", "C -2.43 -2.76 0.00", "C -1.18 -3.48 0.00", "C -3.66 -0.71 0.00", "N -2.43 -1.37 0.00", "N -2.43 1.37 0.00", "C -3.65 3.51 0.00", "C -2.43 2.77 0.00", "N 0.00 -2.79 0.00", "C 1.17 -3.47 0.00"]}, "run_times": ["relaxation with r²SCAN+rVV10 in our DFT code (2 atoms): 4 s on 8 vCPUs (AMD EPYC).", "starting structures, relaxed by the learned potential PET-MAD-S 1.6 (66 atoms): 56 s on 4 vCPUs (AMD EPYC).", "r²SCAN+rVV10 relaxations in our DFT code, with searches for lower electronic states, 8 runs (66 to 67 atoms): 69 to 389 s each on 16 vCPUs (AMD EPYC).", "a search for resting places and paths, by the learned potential PET-MAD-S 1.6 (67 atoms): 79 s on 8 vCPUs (Intel Xeon).", "single points in our DFT code, with searches for lower electronic states, by r²SCAN+rVV10, rev-vdW-DF2, RPBE, 3 runs (1 to 67 atoms): 44 to 425 s each on 16 vCPUs (AMD EPYC).", "HSE06+rVV10 single point in our DFT code, started from r²SCAN+rVV10's, with searches for lower electronic states, 3 runs (1 to 67 atoms): 12 to 32 s each on one H200.", "r²SCAN+rVV10 relaxation of the solid metal in our DFT code (1 atoms): 9 s on 8 vCPUs (AMD EPYC)."]}